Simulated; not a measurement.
{"formula": "Ca4AgInN2", "space_group": "Amm2", "property": "electric field gradients and quadrupole couplings", "method": {"name": "r²SCAN", "program": "dft", "known_error": "In our tests on 74 crystals, 83 quadrupole couplings of various elements lay typically 10% from the measured ones, and within 25% four times in five, though small ones can be far off."}, "notes": ["The gradients are for atoms at rest. Vzz is the tensor's principal value of largest size. A coupling is the size of eQVzz/h, for the isotope's tabulated quadrupole moment Q (Stone, IAEA, INDC(NDS)-0833, 2021). A site's number counts its element's sites in the structure's order.", "Spin–orbit coupling is left out, which can move the gradients at and beside In. In our tests it moved some heavy elements' by next to nothing, and Bi's in Bi₂Se₃ by over half."], "caution": "Some of these results are doubtful; see the notes after them.", "structure": {"cell": {"a": 4.987, "b": 3.515, "c": 19.474}, "sites": [["Ca", "2a", 0, 0, 0], ["Ca", "2a", 0, 0, 0.1649], ["Ca", "2b", 0.5, 0, 0.3972], ["Ca", "2b", 0.5, 0, 0.5637], ["Ag", "2a", 0, 0, 0.8126], ["In", "2b", 0.5, 0, 0.7487], ["N", "2a", 0, 0, 0.5833], ["N", "2b", 0.5, 0, 0.9785]], "relaxed_in": "r²SCAN", "starting_structure": "a calculated one from the Open Quantum Materials Database"}, "values": {"sites": {"Ca1": {"Vzz_1e21_V_per_m2": -3.73, "asymmetry": 0.21, "isotope": "43Ca", "quadrupole_coupling_size_MHz": 3.68, "highest_NQR_line_MHz": 0.786}, "Ca2": {"Vzz_1e21_V_per_m2": 4.7, "asymmetry": 0.41, "isotope": "43Ca", "quadrupole_coupling_size_MHz": 4.64, "highest_NQR_line_MHz": 0.977}, "Ca3": {"Vzz_1e21_V_per_m2": 6.62, "asymmetry": 0.21, "isotope": "43Ca", "quadrupole_coupling_size_MHz": 6.53, "highest_NQR_line_MHz": 1.39}, "Ca4": {"Vzz_1e21_V_per_m2": -3.62, "asymmetry": 0.15, "isotope": "43Ca", "quadrupole_coupling_size_MHz": 3.58, "highest_NQR_line_MHz": 0.764}, "Ag": {"Vzz_1e21_V_per_m2": -12.1, "asymmetry": 0.39}, "In": {"Vzz_1e21_V_per_m2": 11.6, "asymmetry": 0.16, "Vzz_axis": "along b", "isotope": "115In", "quadrupole_coupling_size_MHz": 217, "highest_NQR_line_MHz": 36.1}, "N1": {"Vzz_1e21_V_per_m2": 1.46, "asymmetry": 0.88, "isotope": "14N", "quadrupole_coupling_size_MHz": 0.723, "highest_NQR_line_MHz": 0.701}, "N2": {"Vzz_1e21_V_per_m2": 2.0, "asymmetry": 0.63, "isotope": "14N", "quadrupole_coupling_size_MHz": 0.986, "highest_NQR_line_MHz": 0.896}}}, "ground_state": {"method": "r²SCAN", "program": "dft", "energy_above_hull_meV_per_atom": 31, "magnetic_order": "none"}, "notes_on_the_results": {"notes": ["At In, a coarser mesh of k-points changes the gradient by 6%.", "By Löwdin's projections, In's p orbital along the axis of Vzz holds 0.68 electrons, and the two across it 0.91 each on average. These counts move charge from anions to cations, so they compare only between sites with like neighbours, and to about 0.03 electron. In our tests such counts followed large changes of a gradient, but not always those of about 10%.", "At Ca1, Ca2, Ca3, Ca4, Ag, N1 and N2, a coarser mesh of k-points may change the gradient by up to a quarter, or by 0.04 × 10²¹ V/m² where it is small.", "Where the asymmetry is near 1, Vzz's sign and axis say little."]}, "run_times": {"this_property": ["r²SCAN single point with electric field gradients, 2 runs (8 atoms): 17 s (1,188 k-points) and 27 s (2,688 k-points) on 16 vCPUs (AMD EPYC).", "r²SCAN single point (8 atoms, 560 k-points): 44 s on 4 vCPUs (AMD EPYC).", "Together these used 15 vCPU-minutes."]}}